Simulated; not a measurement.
{"property": "XPS core-level shifts at a defect", "host": "crystalline InGaZnO₄, with Ga and Zn ordered in rows", "formula": "InGaZnO4", "space_group": "P2/m", "defect": "Sn on a site of In next to a vacancy of In", "symbol": "Sn_In–v_In(-2)", "charge": -2, "series": ["Core-level shifts of Sn in crystalline InGaZnO₄, with Ga and Zn ordered in rows", "Core-level shifts of the host's atoms around a guest on a site of In next to a vacancy of In in crystalline InGaZnO₄, with Ga and Zn ordered in rows"], "method": "Every value is calculated by DFT, and not measured, in the plane-wave PAW program VASP 6.6.1. The cell has 168 sites, on a lattice from r²SCAN in our DFT code, with one mean-value k-point, a cutoff of 410 eV, a finer grid for the density than usual and the PAW files Ga_d_GW, In_d, O, Sn_d and Zn. The start is the lowest state of this charge in an earlier search of many sites, shapes and spins, in r²SCAN and HSE06. Its relaxation is in the meta-GGA r²SCAN, as a closed shell. That state's bonds, charges and core levels are used to choose at most three atoms, within 5.5 Å of the defect. On that structure, r²SCAN, the screened hybrid HSE06 and the GGA PBEsol give each one's binding energy as the difference of two total energies (ΔSCF), without and with a whole core hole. Its electron leaves the cell, the valence electrons relax, and the atoms and the other core electrons are held. The hole has no spin, and there is no spin–orbit coupling. Such an energy holds a constant of the PAW file, so only its shift is given, from a reference in the same supercell. Our own code aligns each cell with the perfect one by its far atoms' core levels, and takes out the potential of a charged defect's images, as Kumagai and Oba's point charges (Phys. Rev. B 89, 195205) in the crystal's calculated static permittivity. Bader charges are from critic2, with the smooth valence density summed in the whole density's basins, so they can differ from all-electron ones. The warm-ups start from neutral atoms' density, which in a charged cell draws a harmless warning from VASP's mixer (BRMIX).", "definitions": "A positive shift is to a higher binding energy. It's that between two peaks of one sample, with one Fermi level, in the limit of few defects. A defect that moves the Fermi level also moves all the peaks together, which isn't counted. A charged defect's own potential is counted, with no screening by free carriers or by a nearby defect of the other sign. The initial-state part is from the Kohn–Sham core level in the ground state, and the screening part is the rest, which is negative where the electrons screen the hole better than at the reference. The final state is the one that an SCF with a closed shell reached, and there are no satellites, widths or intensities. Few atoms lie beside a dilute defect, so a shift doesn't show that its peak could be seen. A small v is a vacancy.", "lab_check": "This method missed its lab check, whose mark was a mean miss of 25%. On 36 shifts of a host's atom with one or two known bonds changed, r²SCAN's mean miss was 0.63 eV, or 56% of the measured shifts' mean size (59% in HSE06 and 52% in PBEsol). Of the 34 that were measured at 0.3 eV or more, it gave 33 the right sign and 1 almost no shift, but it gave the smaller shift of Si–H in silicon the wrong sign. All are lines of O, C, Si, Ge or As, so no metal's line was checked, and none was measured at a lone defect in a bulk crystal. They are of the same bond at a surface, at an interface or in a film, where its strain, screening and charge differ. Our shift was too large in 13 of the 14 where our defect was charged (mostly O–H), and too small in 15 of the 22 where it was neutral. On 6 shifts between two forms of a guest, mostly in heavily doped or implanted samples, r²SCAN's mean miss was 2.55 eV (89%), with every sign right. Most of that miss is from two shifts in SiO₂ between forms of opposite charge, which it made about 2.5 times too large.", "known_error": "In our tests in r²SCAN, a cell about twice as large moved 35 shifts at 16 charged defects by a mean 0.02 eV (1.5% of their mean size) and at most 0.08, and 12 shifts at 6 neutral ones by a mean 0.04 eV (6%) and at most 0.15, at a deep defect in silicon. A cutoff of 600 eV with harder PAW files for the light elements moved 20 shifts by a mean 0.01 eV (0.7%). Like atoms' core levels in the perfect cells differ by up to 0.04 eV, and mostly by under 0.01, so a shift of under 0.1 eV means little. Searching 61 defects again, with three times the random moves, found a lower state at 7 of their 183 stable charges (4%).", "lines": [{"line": "Sn 3d", "atom": "Sn1", "which": "the defect's own Sn", "neighbours_in_r²SCAN": "6 O at 1.99 to 2.19 Å", "Bader_charge_in_r²SCAN_e": 2.5, "against": "the line of Sn_Ga(+1) in the same crystal", "shift_eV": {"r²SCAN": -1.44, "HSE06": -1.49, "PBEsol": -1.4}, "agreement_between_methods": "The three methods agree on the sign. They span 0.09 eV, or 6% of their mean size.", "parts_in_r²SCAN_eV": {"initial_state": -1.44, "screening": 0.0}, "alignment_and_images_included_in_r²SCAN_eV": -1.02, "reference_sites_in_r²SCAN": [{"neighbours": "5 O at 1.97 to 2.12 Å", "Bader_charge_e": 2.44}]}, {"line": "O 1s", "atom": "O2", "which": "the O whose bonds the defect changes most, or one of several such, which is on or near a site of its own, 2.0 Å from the nearest part of the defect", "neighbours_in_r²SCAN": "1 Zn at 1.92 Å, 1 Sn at 1.99 Å and 1 In at 2.11 Å", "Bader_charge_in_r²SCAN_e": -1.26, "against": "the line of O on the same kind of site in the perfect crystal", "shift_eV": {"r²SCAN": -0.93, "HSE06": -0.94, "PBEsol": -0.92}, "shift_from_the_mean_line_of_all_its_sites_eV": {"r²SCAN": -1.16, "HSE06": -1.18, "PBEsol": -1.15}, "agreement_between_methods": "The three methods agree on the sign. They span 0.02 eV, or 2% of their mean size.", "parts_in_r²SCAN_eV": {"initial_state": -1.11, "screening": 0.18}, "alignment_and_images_included_in_r²SCAN_eV": -0.66, "reference_sites_in_r²SCAN": [{"share": 0.25, "neighbours": "2 Ga at 1.88 to 2.15 Å and 2 Zn at 1.97 to 1.98 Å", "Bader_charge_e": -1.3, "shift_from_the_mean_eV": 0.07}, {"share": 0.25, "neighbours": "2 Ga at 1.89 to 1.90 Å and 2 Zn at 1.99 to 2.34 Å", "Bader_charge_e": -1.3, "shift_from_the_mean_eV": 0.27}, {"is_this_atom's": true, "share": 0.25, "neighbours": "1 Zn at 1.98 Å and 3 In at 2.15 to 2.17 Å", "Bader_charge_e": -1.28, "shift_from_the_mean_eV": -0.24}, {"share": 0.25, "neighbours": "1 Ga at 1.94 Å and 3 In at 2.21 to 2.23 Å", "Bader_charge_e": -1.3, "shift_from_the_mean_eV": -0.1}]}, {"line": "O 1s", "atom": "O8", "which": "of the O at and around the defect, the one with the largest initial-state shift, which is on or near a site of its own, 2.4 Å from the nearest part of the defect", "neighbours_in_r²SCAN": "1 Zn at 1.88 Å and 2 In at 2.06 Å", "Bader_charge_in_r²SCAN_e": -1.26, "against": "the line of O on the same kind of site in the perfect crystal", "shift_eV": {"r²SCAN": -1.56, "HSE06": -1.61, "PBEsol": -1.49}, "shift_from_the_mean_line_of_all_its_sites_eV": {"r²SCAN": -1.8, "HSE06": -1.85, "PBEsol": -1.73}, "agreement_between_methods": "The three methods agree on the sign. They span 0.12 eV, or 8% of their mean size.", "parts_in_r²SCAN_eV": {"initial_state": -1.69, "screening": 0.13}, "alignment_and_images_included_in_r²SCAN_eV": -0.63, "reference_sites_in_r²SCAN": [{"share": 0.25, "neighbours": "2 Ga at 1.88 to 2.15 Å and 2 Zn at 1.97 to 1.98 Å", "Bader_charge_e": -1.3, "shift_from_the_mean_eV": 0.07}, {"share": 0.25, "neighbours": "2 Ga at 1.89 to 1.90 Å and 2 Zn at 1.99 to 2.34 Å", "Bader_charge_e": -1.3, "shift_from_the_mean_eV": 0.27}, {"is_this_atom's": true, "share": 0.25, "neighbours": "1 Zn at 1.98 Å and 3 In at 2.15 to 2.17 Å", "Bader_charge_e": -1.28, "shift_from_the_mean_eV": -0.24}, {"share": 0.25, "neighbours": "1 Ga at 1.94 Å and 3 In at 2.21 to 2.23 Å", "Bader_charge_e": -1.3, "shift_from_the_mean_eV": -0.1}]}], "structure_in_r²SCAN": {"shape": "One Sn lies on a 6-fold site of In, with 6 O at 1.99 to 2.19 Å. A 6-fold site of In is empty, 3.28 Å from the Sn. The empty site of In is of kind 2 of 2, which has 6 O at 2.15 to 2.21 Å in the perfect crystal. The site of In that holds Sn is of kind 1 of 2, which has 6 O at 2.17 to 2.23 Å in the perfect crystal.", "largest_force_eV_per_Å": 0.03, "triplet_above_the_closed_shell_at_this_structure_and_k_point_eV": 2.54, "nearest_and_most_shifted_atoms": {"columns": "atom, x, y and z (Å from the defect's middle), Bader charge (e), and initial-state shift (eV; In 3d, O 1s and Sn 3d) from its own site in the perfect crystal, or for one of the defect's own atoms from its reference", "rows": ["Sn1 -1.639 -0.008 0.001 +2.50 -1.44", "O2 -0.279 -0.989 -1.076 -1.26 -1.11", "O3 -0.324 1.003 1.195 -1.29 -0.95", "O4 -1.748 -1.830 1.031 -1.30 -0.26", "O5 -1.665 1.817 -1.037 -1.30 -0.21", "O6 -3.294 0.872 0.978 -1.29 -0.15", "O7 -3.290 -0.908 -1.130 -1.31 -0.22", "O8 3.490 1.067 1.104 -1.26 -1.69", "O9 1.604 -2.126 1.201 -1.28 -1.41", "O10 1.656 2.146 -1.211 -1.28 -1.42", "O11 3.527 -1.050 -1.238 -1.29 -1.46", "In12 0.052 2.759 0.002 +1.94 -0.63", "In13 3.230 -2.741 -0.013 +1.94 -0.85", "In14 0.008 -2.781 -0.009 +1.94 -0.72", "In15 3.276 2.797 0.004 +1.93 -0.96", "In16 4.879 0.023 -0.008 +1.93 -0.95"]}, "references": {"Sn_Ga(+1)": "One Sn lies on a 5-fold site of Ga, with 5 O at 1.97 to 2.12 Å."}, "primitive_cell_Å": ["6.6346 0.0248 0.0275", "-1.6479 2.8543 0.0000", "1.6985 0.9806 8.6074"], "supercell_matrix": [[-2, -3, 1], [0, 3, -1], [-1, -3, -1]], "nearest_image_Å": 13.2}, "run_times": ["r²SCAN relaxation in VASP, with core levels and a triplet's single point, 2 runs (167 to 168 atoms): 2,355 to 3,264 s each on 16 vCPUs (AMD EPYC).", "r²SCAN relaxation of the perfect cell in VASP, with core levels (168 atoms): 1,183 s on 16 vCPUs (AMD EPYC).", "r²SCAN single point in VASP, and its Bader charges in critic2, 3 runs (167 to 168 atoms): 760 to 1,367 s each on 16 vCPUs (AMD EPYC).", "r²SCAN single points without a core hole and with each, in VASP, from a semilocal warm-up, 3 runs (167 to 168 atoms): 1,573 to 2,516 s each on 16 vCPUs (AMD EPYC, Intel Xeon).", "HSE06 single point without a core hole, in VASP, from a semilocal warm-up, 3 runs (167 to 168 atoms): 2,387 to 3,777 s each on 16 vCPUs (AMD EPYC, Intel Xeon).", "HSE06 single point with a core hole, in VASP, from a semilocal warm-up, 8 runs (167 to 168 atoms): 2,747 to 4,013 s each on 16 vCPUs (AMD EPYC, Intel Xeon).", "PBEsol single points without a core hole and with each, in VASP, from a semilocal warm-up, 3 runs (167 to 168 atoms): 537 to 3,202 s each on 16 vCPUs (AMD EPYC).", "PBEsol single point without a core hole, in VASP, from a semilocal warm-up (168 atoms): 293 s on 16 vCPUs (AMD EPYC)."]}